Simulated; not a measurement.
{"formula": "ScSnNbO6", "space_group": "P4_2nm", "property": "electric field gradients and quadrupole couplings", "method": {"name": "r²SCAN", "program": "dft", "known_error": "In our tests on 74 crystals, 83 quadrupole couplings of various elements lay typically 10% from the measured ones, and within 25% four times in five, though small ones can be far off."}, "notes": ["The gradients are for atoms at rest. Vzz is the tensor's principal value of largest size. A coupling is the size of eQVzz/h, for the isotope's tabulated quadrupole moment Q (Stone, IAEA, INDC(NDS)-0833, 2021). A site's number counts its element's sites in the structure's order.", "Spin–orbit coupling is left out, which can move the gradients at and beside Sn. In our tests it moved some heavy elements' by next to nothing, and Bi's in Bi₂Se₃ by over half.", "The remaining notes are on the crystal's structure and ground state.", "The gap in r²SCAN is typically 20 to 30% too narrow, by our tests."], "caution": "Some of these results are doubtful; see the notes after them.", "structure": {"cell": {"a": 4.772, "c": 9.456}, "sites": [["Sc", "2a", 0, 0, 0], ["Sn", "2a", 0, 0, 0.3318], ["Nb", "2a", 0, 0, 0.668], ["O", "4c", 0.1896, 0.1896, 0.5033], ["O", "4c", 0.1944, 0.1944, 0.8227], ["O", "4c", 0.2032, 0.2032, 0.1692]], "relaxed_in": "r²SCAN", "starting_structure": "a calculated one from the Alexandria database"}, "values": {"sites": {"Sc": {"Vzz_1e21_V_per_m2": 2.49, "asymmetry": 0.26, "isotope": "45Sc", "quadrupole_coupling_size_MHz": 13.2, "highest_NQR_line_MHz": 2.82}, "Sn": {"Vzz_1e21_V_per_m2": -4.42, "asymmetry": 0.0}, "Nb": {"Vzz_1e21_V_per_m2": 5.32, "asymmetry": 0.89, "Vzz_axis": "at right angles to c", "isotope": "93Nb", "quadrupole_coupling_size_MHz": 41.2, "highest_NQR_line_MHz": 6.4}, "O1": {"Vzz_1e21_V_per_m2": 4.8, "asymmetry": 0.54, "isotope": "17O", "quadrupole_coupling_size_MHz": 2.97, "highest_NQR_line_MHz": 0.847}, "O2": {"Vzz_1e21_V_per_m2": 5.5, "asymmetry": 0.61, "isotope": "17O", "quadrupole_coupling_size_MHz": 3.4, "highest_NQR_line_MHz": 0.961}, "O3": {"Vzz_1e21_V_per_m2": 5.77, "asymmetry": 0.63, "isotope": "17O", "quadrupole_coupling_size_MHz": 3.57, "highest_NQR_line_MHz": 1.01}}}, "ground_state": {"method": "r²SCAN", "program": "dft", "energy_above_hull_meV_per_atom": 47, "magnetic_order": "none"}, "notes_on_the_results": {"notes": ["By Löwdin's projections, Nb's d orbitals hold 2.94 electrons, and dxy + dx²−y² − (dxz + dyz)/2 − dz² is +0.08, with z along the axis of Vzz. These counts move charge from anions to cations, so they compare only between sites with like neighbours, and to about 0.03 electron. A positive imbalance makes Vzz more positive, but uneven p orbitals, which aren't counted, often outweigh it.", "Where the asymmetry is near 1, Vzz's sign and axis say little."]}, "run_times": {"this_property": ["r²SCAN single point with electric field gradients (18 atoms, 192 k-points): 18 s on 4 vCPUs (AMD EPYC).", "r²SCAN single point (18 atoms, 192 k-points): 26 s on 4 vCPUs (AMD EPYC).", "Together these used 2.9 vCPU-minutes."]}}